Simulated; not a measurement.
{"formula": "Al2GeO5", "space_group": "P-1", "property": "point defect", "of": {"defect": "Si on Al's site", "site": ["Al", "2i", 0.0446, 0.3177, 0.2971]}, "method": {"name": "HSE06 supercell at one k-point, with the atoms held where r²SCAN left them after a search in PBEsol, and corrected for its size", "program": "VASP 6.6.1, with our DFT code for the band gap and the permittivities, and pydefect 0.10.1 for the correction"}, "notes": ["Only the nearest neighbours are listed, so longer bonds may be left out.", "The remaining notes are on the crystal's structure and ground state.", "The gap in r²SCAN is typically 20 to 30% too narrow, by our tests."], "caution": "Some of these results are doubtful; see the notes after them.", "values": {"host_band_gap_eV": 6.04, "stable_charges": null, "transition_levels": [{"charges": "+1/-1", "above_valence_band_eV": null, "below_conduction_band_eV": null}]}, "structure": {"cell": {"a": 5.641, "b": 7.262, "c": 8.03, "alpha": 73.91, "beta": 89.86, "gamma": 78.86}, "sites": [["Al", "2i", 0.0446, 0.3177, 0.2971], ["Al", "2i", 0.1409, 0.9025, 0.3898], ["Al", "2i", 0.3392, 0.1078, 0.0885], ["Al", "2i", 0.4484, 0.7083, 0.6974], ["Ge", "2i", 0.2059, 0.7015, 0.066], ["Ge", "2i", 0.309, 0.2944, 0.6679], ["O", "2i", 0.048, 0.2918, 0.0597], ["O", "2i", 0.0583, 0.2833, 0.5475], ["O", "2i", 0.1367, 0.8826, 0.631], ["O", "2i", 0.1639, 0.8989, 0.159], ["O", "2i", 0.2519, 0.5117, 0.7326], ["O", "2i", 0.258, 0.4882, 0.2438], ["O", "2i", 0.3215, 0.1185, 0.3183], ["O", "2i", 0.3732, 0.1029, 0.8625], ["O", "2i", 0.4425, 0.7256, 0.4607], ["O", "2i", 0.4465, 0.7171, 0.9284]], "relaxed_in": "r²SCAN", "starting_structure": "a guess, made by putting other elements into another crystal's structure, and relaxing or resizing it with learned potentials"}, "ground_state": {"method": "r²SCAN", "program": "our DFT code", "energy_above_hull_meV_per_atom": 0, "magnetic_order": "none"}, "notes_on_the_results": {"notes": ["Charges from +1 to −1 were calculated, in a supercell of 96 atoms whose images lie 9.8 Å apart. There, at one mean-value k-point, away from Γ, VASP relaxed 13 defect structures with PBEsol, and then, with r²SCAN, the best at each charge that the defect held. A relaxation stops, often at its first step in the second functional, once it is predicted to gain under 4 meV more in the first or 8 meV in the second, and that gain is counted. One that runs out of steps may have up to 50 meV left. The size correction (after Kumagai and Oba) uses a static permittivity of 8.0 to 9.1 by axis. Of three sites it is on the one that is lowest at a charge of +1, by 0.02 and 0.30 eV in PBEsol. Its other charges were started only there, and on another site its levels may differ. Of the four sites that Al has, only three were calculated.", "VASP then ran HSE06 on three of the defect's structures and on the perfect cell, with the atoms held. Those are the states that were stable in r²SCAN or might become so, and the hybrid hasn't tested any other charge. The valence-band top is the perfect cell's highest level, moved by r²SCAN's step from its k-point to the true top, and the gap of 6.0 eV is HSE06's by our DFT code.", "As the Fermi level rises through the gap, the defect's charge seems to go from +1 to −1. (+1/−1) isn't settled: at a charge of 0, the study in r²SCAN, with self-interaction taken out, traps its electron, and the hybrid binds it less than that study does, and by under 0.6 eV if at all, on a structure from that study. Whatever that state's energy, the charges +1 and −1 cross 5.40 eV above the valence-band top and 0.63 eV below the conduction-band bottom, so the donor level is at least that deep. The charge of −1 may not be stable at all, since the state at a charge of 0 may lie lower.", "Counting from the valence-band top, the study from r²SCAN's energies, in the same gap, has (+1/0) at 4.92 eV; (0/−1) unsettled at 5.92 eV. That study's energy at a charge of 0 isn't plain r²SCAN's, whose self-interaction tends to spread a carrier. The trapped electron's energy is taken from its orbital, as calculated in the same structure without that carrier. Not all of that study's levels are settled.", "At a charge of +1, it has 6 O at 1.77 to 1.86 Å, where Al had 6 O at 1.85 to 1.97 Å. At a charge of −1, it has 6 O at 1.66 to 1.88 Å, where Al had 6 O at 1.85 to 1.97 Å.", "With self-interaction taken out, the study in r²SCAN traps an electron 1.12 eV from the conduction-band bottom, at a charge of 0. Methods can differ by half an eV or more on such a carrier, even on one structure.", "At a charge of −1 the extra electrons spread widely from each of the search's usual starting structures that settled in PBEsol, whose conduction band lies too low. So four distorted starting structures were relaxed again at a k-point where that band lies 0.64 eV higher. The lowest structure that kept those electrons localised was relaxed in r²SCAN at the usual k-point, and kept them there too.", "These further numbers aren't settled. A state at a charge of 0 isn't counted, since a carrier is bound less than in r²SCAN with its self-interaction taken out. If it is counted, then by HSE06's own states, at +1, 0 and −1, the metastable (+1/0) lies 0.43 eV below the conduction-band bottom.", "HSE06 often makes so wide a gap too narrow, by a few tenths of an eV or, in the widest, by over 2 eV, so levels may lie further from one edge or both than is given, and one just inside the true gap may be missed."], "on_the_method": {"known_error": "Twenty donors' levels were 0.13 eV from measured ones on average, but the eight deeper than 0.1 eV were 0.3 off and the worst 1.2."}}, "run_times": {"this_property": ["Our DFT code, r²SCAN single point (32 atoms, 36 k-points): 13 s on 16 vCPUs (Intel Xeon).", "Our DFT code, HSE06 single point with band energies (32 atoms, 18 k-points, bands at 1 k-point): 76 s on 16 vCPUs (Intel Xeon).", "Our DFT code, r²SCAN single point with band energies (32 atoms, 60 k-points, bands at 4 k-points): 10 s on 16 vCPUs (Intel Xeon).", "Our DFT code, r²SCAN DFPT Γ-point phonons, permittivity and Born charges with their ground state (32 atoms, 36 k-points, further k-points of its own for the field's response): 1.8 min on 16 vCPUs (AMD EPYC).", "pydefect, finite-size charge corrections, 20 runs: 2 to 5 s each on 4 vCPUs, summing to 44 s.", "Its runs, timed or not, include those on the perfect crystal, and the semilocal search for the defect's structures."]}}